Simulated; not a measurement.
{"formula": "BaYbZn2Sn2", "space_group": "P-3m1", "property": "plasma frequency and Fermi velocity", "method": {"name": "r²SCAN", "program": "The DFT code and BoltzTraP2 26.3.1", "known_error": "In our tests on 28 metals, its plasma frequencies missed the measured ones by 13% in the median and were mostly too high, most of all in the magnets Fe and FeSn, at 1.7 and 2.6 times the measured."}, "notes": ["BoltzTraP2 interpolated the bands from 429 irreducible k-points. The sums over the Fermi surface are at 300 K, without spin–orbit coupling. The plasma frequency is Drude's, unscreened. All electrons are taken to have one mean free path λ, which isn't calculated. Correlations that make electrons heavier are left out.", "The remaining notes are on the crystal's structure and ground state.", "r²SCAN binds trivalent Yb too weakly, by about 0.6 eV for each Yb atom beyond its usual error, and divalent YbCl₂ by 0.4, in our tests against measurement. It also puts Yb's filled 4f levels too high, which narrows the gap of a compound of divalent Yb or closes it."], "caution": "The crystal's structure or ground state is in some doubt; see the notes after the results.", "structure": {"cell": {"a": 4.662, "c": 8.603}, "sites": [["Ba", "1a", 0, 0, 0], ["Yb", "1b", 0, 0, 0.5], ["Zn", "2d", "1/3", "2/3", 0.3296], ["Sn", "2d", "1/3", "2/3", 0.7203]], "relaxed_in": "r²SCAN", "starting_structure": "a calculated one from the Open Quantum Materials Database"}, "values": {"plasma_frequency_eV": 2.88, "rms_fermi_velocity_1e5_m_per_s": 5.34, "resistivity_times_mean_free_path_1e-16_ohm_m2": 33.6, "lowest_plasma_frequency_eV": 1.78, "highest_plasma_frequency_eV": 3.3, "resistivity_times_mean_free_path_along_best_axis_1e-16_ohm_m2": 26.3, "resistivity_times_mean_free_path_along_worst_axis_1e-16_ohm_m2": 75.0}, "ground_state": {"method": "r²SCAN", "program": "dft", "energy_above_hull_meV_per_atom": 2, "magnetic_order": "none"}, "notes_on_the_results": {"notes": ["The plasma frequency is 3.30 eV in the ab plane and 1.78 along c, with a root mean square of 2.88. On their own k-mesh, these sums have 0.30 states per eV and atom at the Fermi level.", "The resistivity times λ is 26.3 × 10⁻¹⁶ Ω m² in the ab plane and 75.0 along c, with a harmonic mean of 33.6.", "The remaining notes are on the crystal's structure and ground state.", "Spin–orbit coupling takes the ground state's density of states at the Fermi level from 0.32 to 0.99 per eV per atom. So large a change may come from a sharp peak, and is then unreliable."]}, "run_times": {"this_property": ["r²SCAN single point with band energies, 2 runs (6 atoms, 375 k-points): 9 s (bands at 69 k-points) and 14 s (bands at 161 k-points) on 4 vCPUs (AMD EPYC).", "r²SCAN single point with band energies, 3 runs (6 atoms, 375 k-points): from 10 s (bands at 429 k-points) to 12 s (bands at 320 k-points) on 16 vCPUs (Intel Xeon), summing to 32 s.", "BoltzTraP2, band interpolation and Boltzmann transport, 3 runs (6 atoms, 10 bands): from 8 s (69 irreducible k-points) to 9 s (429 irreducible k-points) on 4 vCPUs (Intel Xeon), summing to 26 s.", "Together these used 12 vCPU-minutes."]}}